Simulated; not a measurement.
{"material": "amorphous Sb₁₅Te₈₅", "family": "chalcogenide glasses", "design": {"Ge": 0, "As": 0, "Sb": 15, "Si": 0, "Ga": 0, "chalcogens": {"Te": 100}}, "nominal_atomic_percent": {"Sb": 15, "Te": 85.0}, "method": "One small cell of this glass, which a learned potential quenched from the melt. r²SCAN-D3 in the DFT code relaxed the atoms without spin, in a cell whose volume the potential had set, and HSE06 was run on the result. A gap lies between a cell's highest filled and lowest empty levels at Γ. The gap without tail states leaves about four orbitals per hundred atoms out of each band. The formation energy is from the elements' crystals, with no correction. The quench is many orders of magnitude faster than any real melt's, and the glass has no hydrogen or pores, so a deposited film may be denser or lighter. This composition may crystallise or unmix when it is really melted. In tests r²SCAN-D3 lowered the potential's resting cells by 20 to 75 meV/atom, so the potential's structures are approximate. No glass with Sb and without Ge was compared with measurements. In such selenides this potential has given Sb four Se at 2.72 Å, where measured Ge–Ga–Sb–Se glasses have three at 2.58 Å, so this network may be its artefact.", "check_against_measurements": "None of these values has been checked against measurements.", "atoms_in_the_cell": {"Sb": 12, "Te": 68}, "shows_crystalline_order": false, "formation_energy_ev_per_atom": 0.052, "r2scan_gap_ev": 0.3, "r2scan_gap_without_tail_states_ev": 0.773, "hse06_gap_ev": 0.399, "hse06_gap_without_tail_states_ev": 1.03, "relaxation": {"converged": true, "steps": 28, "energy_change_ev": -3.104, "largest_force_left_ev_per_angstrom": 0.051}, "structure_from_the_learned_potential": {"cubic_cell_side_angstrom": 14.048, "positions_angstrom": {"Sb": [[9.596, 11.784, 4.053], [9.669, 4.361, 7.105], [4.382, 5.609, 1.864], [3.194, 4.232, 11.358], [9.824, 0.487, 1.031], [8.16, 10.731, 0.426], [12.581, 2.007, 5.887], [3.502, 3.09, 5.237], [13.09, 9.963, 12.554], [7.767, 3.72, 3.258], [6.141, 6.596, 5.981], [7.398, 13.987, 11.528]], "Te": [[11.468, 7.62, 1.165], [1.092, 2.475, 3.664], [13.598, 6.777, 13.016], [7.196, 10.421, 3.093], [13.086, 3.529, 10.248], [3.563, 9.664, 8.176], [8.029, 7.159, 9.921], [5.487, 5.308, 12.755], [6.728, 10.048, 9.943], [1.851, 13.2, 4.0], [10.45, 4.215, 4.316], [8.938, 3.542, 0.43], [5.593, 2.65, 9.068], [1.64, 12.582, 10.297], [0.208, 10.21, 9.989], [12.174, 9.455, 4.655], [10.247, 1.572, 7.469], [8.714, 11.918, 6.859], [12.784, 12.902, 12.682], [12.525, 7.564, 8.424], [5.072, 12.407, 8.871], [11.306, 5.204, 11.556], [6.709, 3.689, 6.114], [0.513, 1.132, 7.818], [5.024, 9.688, 5.83], [8.859, 7.581, 6.595], [3.383, 8.075, 11.713], [4.844, 2.851, 2.406], [2.462, 9.287, 4.214], [2.588, 13.956, 13.984], [3.424, 13.674, 6.772], [0.044, 8.677, 2.618], [6.886, 13.359, 0.308], [11.535, 13.608, 10.263], [7.167, 0.387, 8.394], [3.257, 5.876, 4.609], [4.27, 9.319, 1.686], [9.881, 1.342, 11.647], [0.582, 12.681, 1.4], [4.015, 1.459, 11.1], [2.028, 8.137, 0.197], [0.266, 5.094, 3.091], [4.417, 13.233, 2.86], [6.992, 6.469, 2.761], [13.018, 12.26, 7.361], [9.308, 7.709, 13.414], [10.849, 10.383, 7.68], [2.567, 6.837, 7.76], [12.423, 1.476, 1.943], [3.194, 11.733, 12.438], [10.918, 11.764, 1.285], [1.889, 3.632, 7.717], [10.754, 8.882, 11.248], [12.57, 4.92, 7.282], [12.494, 13.243, 4.82], [5.807, 9.269, 13.332], [1.157, 6.683, 10.477], [1.79, 3.821, 13.757], [8.836, 4.396, 10.33], [9.969, 7.82, 3.87], [5.528, 6.372, 8.871], [14.039, 2.093, 12.487], [8.695, 0.445, 3.649], [6.444, 2.745, 13.385], [8.766, 11.464, 11.131], [0.378, 8.315, 6.439], [5.783, 13.791, 5.225], [12.067, 4.206, 1.438]]}}, "structure_relaxed_by_dft": {"cubic_cell_side_angstrom": 14.048, "positions_angstrom": {"Sb": [[9.602, 11.755, 3.882], [9.475, 4.235, 7.26], [4.5, 6.235, 1.841], [3.13, 4.004, 11.625], [9.945, 0.606, 0.955], [8.317, 11.017, 0.111], [12.852, 1.963, 5.745], [3.514, 3.006, 5.357], [13.057, 9.599, 12.88], [7.548, 3.671, 3.36], [6.181, 6.864, 6.129], [7.405, 0.168, 11.482]], "Te": [[11.373, 7.295, 1.25], [1.22, 2.311, 3.623], [13.478, 6.572, 13.195], [7.513, 10.201, 2.801], [12.928, 3.677, 10.208], [3.738, 10.008, 8.014], [8.065, 6.762, 10.189], [5.148, 5.831, 12.637], [6.91, 10.222, 10.022], [2.111, 12.991, 3.801], [10.134, 4.097, 4.471], [9.32, 3.673, 0.801], [5.597, 2.522, 9.109], [0.813, 12.235, 10.458], [0.086, 9.566, 10.2], [12.142, 9.605, 4.761], [10.274, 1.252, 7.221], [8.484, 11.739, 6.593], [12.759, 12.554, 12.404], [12.351, 7.401, 8.579], [5.098, 12.672, 9.946], [11.083, 5.188, 11.643], [6.469, 3.695, 6.235], [0.537, 1.503, 7.992], [5.29, 9.815, 5.741], [8.963, 7.344, 6.944], [3.181, 7.906, 11.707], [4.614, 3.259, 1.803], [2.284, 9.12, 4.235], [2.757, 13.874, 13.583], [3.484, 0.246, 6.411], [13.984, 8.857, 2.683], [7.049, 13.669, 0.233], [11.394, 0.108, 9.586], [7.01, 0.255, 8.218], [3.082, 6.15, 4.497], [4.328, 9.506, 1.527], [10.098, 1.376, 11.767], [0.988, 12.441, 1.198], [3.634, 1.091, 10.646], [2.022, 8.235, 0.251], [0.491, 5.056, 3.236], [4.6, 13.295, 2.576], [7.183, 6.486, 2.831], [12.996, 12.29, 7.378], [9.192, 7.908, 13.679], [10.763, 10.53, 7.518], [2.615, 7.493, 8.034], [12.685, 1.141, 1.825], [3.313, 11.459, 12.147], [11.033, 11.812, 0.994], [1.979, 3.843, 7.588], [10.69, 8.926, 11.503], [12.317, 4.941, 7.243], [12.72, 13.336, 4.737], [5.671, 9.725, 13.014], [1.079, 5.97, 10.856], [1.771, 3.082, 13.936], [8.638, 3.964, 10.705], [10.352, 7.285, 4.431], [5.577, 6.599, 8.987], [13.968, 1.921, 12.174], [8.742, 0.429, 3.602], [6.477, 3.309, 13.692], [8.933, 11.837, 11.06], [0.195, 8.312, 6.62], [5.898, 13.902, 5.052], [12.297, 3.883, 1.365]]}}, "run_times": ["a learned potential's quench at 0.5 K/ps in LAMMPS, 4 melts to a run, 4 runs (400 atoms): 5,331 to 6,943 s each on 4 vCPUs (AMD EPYC).", "a learned potential's quench of 6 small cells in LAMMPS (80 atoms): 369 s on 4 vCPUs (AMD EPYC).", "r²SCAN-D3 relaxation, 6 runs (80 atoms): 99 to 396 s each on 16 vCPUs (AMD EPYC, Intel Xeon).", "r²SCAN-D3 single point, 6 runs (80 atoms): 9 to 39 s each on 16 vCPUs (AMD EPYC, Intel Xeon).", "HSE06 single point, 6 runs (80 atoms): 27 to 55 s each on 16 vCPUs (AMD EPYC, Intel Xeon)."]}